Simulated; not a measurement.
{"formula": "LaTa3O9", "space_group": "Pnma", "property": "relaxed structure and formation energy", "method": {"name": "r²SCAN", "program": "dft", "known_error": "On oxides and halides in our tests, it missed measured formation enthalpies by 0.07 eV per atom and volumes by 1% on average. Its competing phases and elements may have used one too. Put on one zero, their energies agreed within 0.13 meV per atom in nine of ten, but about one magnetic run in fifty ended in another state."}, "notes": ["A learned potential took the relaxation's first steps, and DFT finished it. No distortion of lower symmetry was looked for, except any that an order of spins or orbitals brings, so the crystal may be unstable against one.", "The values with spin–orbit coupling rest on a further run, with no atom moved. All the others leave it out.", "The hull is built from a list of measured and predicted phases of these elements, in the same method. Most of those were relaxed by a learned potential and then loosely by DFT, which in a few left the potential's cell as it was.", "In our tests the cohesive energies of 22 transition metals missed by 0.4 eV per atom on average, and a compound carries its elements' errors in proportion.", "A label such as Ta1 counts that element's sites, in the structure's order.", "The formation energy is relative to double hcp La, bcc Ta and O₂ molecules.", "In a wide-gap oxide of Ti, V, Nb, Ta, Mo or W, the gap in r²SCAN is typically 0 to 15% below the measured edge of absorption, by our tests."], "structure": {"cell": {"a": 6.589, "b": 7.685, "c": 12.528}, "sites": [["La", "4c", 0.0486, 0.25, 0.5231], ["Ta", "4a", 0, 0, 0], ["Ta", "8d", 0.2188, 0.0022, 0.2836], ["O", "4c", 0.1918, 0.25, 0.3186], ["O", "4c", 0.2938, 0.25, 0.7959], ["O", "4c", 0.4364, 0.25, 0.5204], ["O", "8d", 0.0271, 0.0327, 0.1565], ["O", "8d", 0.0899, 0.017, 0.6657], ["O", "8d", 0.2165, 0.5278, 0.4568]], "relaxed_in": "r²SCAN", "before_relaxation": {"source": "a measured one from the Crystallography Open Database", "space_group": "Pnma", "cell": {"a": 6.543, "b": 7.649, "c": 12.583}, "sites": [["La", "4c", 0.0475, 0.25, 0.5202], ["Ta", "4a", 0, 0, 0], ["Ta", "8d", 0.2212, 0.0022, 0.2829], ["O", "4c", 0.1987, 0.25, 0.3207], ["O", "4c", 0.2991, 0.25, 0.7922], ["O", "4c", 0.4277, 0.25, 0.5181], ["O", "8d", 0.0285, 0.0327, 0.1554], ["O", "8d", 0.0909, 0.0132, 0.6644], ["O", "8d", 0.2199, 0.528, 0.458]]}}, "values": {"formation_energy_eV_per_atom": -3.311, "energy_above_hull_meV_per_atom": 0, "cohesive_energy_eV_per_atom": 7.42, "band_gap_eV": 3.3, "gap_is_direct": false, "least_direct_gap_eV": 3.31, "density_g_per_cm3": 8.65, "volume_Å3_per_atom": 12.2, "magnetic_order": "none", "formation_energy_with_spin_orbit_eV_per_atom": -3.307, "band_gap_with_spin_orbit_eV": 3.27, "least_direct_gap_with_spin_orbit_eV": 3.27, "dimensions_of_bonding": 3, "is_polar": false, "nearest_neighbours_Å": {"Ta–O": 1.95, "La–O": 2.46}, "neighbours": {"La": "9 O at 2.46 to 2.82 Å [2 more O at 3.26 Å]", "Ta1": "6 O (2 at 1.96 and 4 at 1.98 Å) [TaO₆ octahedron, angles 80 to 100°]", "Ta2": "7 O at 1.95 to 2.18 Å [distorted TaO₇ pentagonal bipyramid]", "O1, O2 and O3": "2 Ta at 1.95 to 1.98 Å (151 to 170° apart) and 1 La at 2.56 to 2.82 Å", "O4": "3 Ta (1 at 1.98, 1 at 2.05 and 1 at 2.18 Å)", "O5": "2 Ta at 1.95 and 2.14 Å (113° apart) and 1 La at 2.54 Å", "O6": "2 Ta at 1.96 and 2.18 Å (105° apart) and 2 La at 2.46 and 2.54 Å"}, "shortest_distances_of_other_pairs_Å": {"Ta–Ta": 3.28, "La–Ta": 3.55, "La–La": 3.94}, "lowest_mixture_of_other_formulas": [{"formula": "LaTa7O19", "space_group": "P-6c2", "share_of_atoms": 0.692, "formation_energy_eV_per_atom": -3.213, "structure_is_from": "the Materials Project"}, {"formula": "LaTaO4", "space_group": "P2_1/c", "share_of_atoms": 0.308, "formation_energy_eV_per_atom": -3.521, "structure_is_from": "the Materials Project"}], "energy_above_that_mixture_meV_per_atom": -3}, "measured": ["Measured at an unlisted temperature: a = 6.543 Å, b = 7.649 Å and c = 12.583 Å (Schaffrath and Gruehn, Zeitschrift für anorganische und allgemeine Chemie 565, 67, 1988; COD 1540895). The relaxed volume is 0.7% larger. In the measured cell, the relaxed fractional coordinates put every atom within 0.07 Å of its measured place.", "Measured on LaTa3O9 (perovskite): band gap 3.87 eV.", "Measured: volume 12.11 Å³/atom (diffraction)."], "notes_on_the_results": {"notes": ["Through its 9 O, La shares faces with 2 Ta, edges with 2 La and 4 Ta, and corners with 4 Ta. Through its 6 O, Ta1 shares edges with 2 La and 2 Ta, and corners with 2 La and 4 Ta (Ta–O–Ta 144 to 151°). Through its 7 O, Ta2 shares a face with 1 La, edges with 1 La and 3 Ta, and corners with 1 La and 3 Ta.", "Another structure of this formula, one built by analogy with a form of PrTa₃O₉, in space group P2_1/m, lies 4 meV per atom below the crystal, which counts as a tie, and its volume is about 8% larger.", "The relaxed crystal is itself among the listed phases, one from the Materials Project, and the Materials Project or the COD lists a sample in its space group.", "No moments survive from a start with parallel spins.", "The band gap is indirect, from Γ to the zone-boundary point k = (0.5, 0, 0). The least direct gap lies at Γ. Here k is in the reciprocal axes of the conventional cell."]}, "run_times": {"relaxation_and_ground_state": ["The learned potential PET-MAD, first guess at the structure, which DFT may not use (52 atoms): 15 s on 4 vCPUs (Intel Xeon).", "r²SCAN single point, 2 runs (52 atoms): 19 s (18 k-points, spin-polarised) and 21 s (72 k-points) on 16 vCPUs (AMD EPYC).", "r²SCAN single point (52 atoms, 12 k-points): 23 s on 4 vCPUs (AMD EPYC).", "r²SCAN relaxation (52 atoms, 18 k-points, 6 steps): 19 s on 16 vCPUs (AMD EPYC).", "r²SCAN single point with band energies, 2 runs (52 atoms, 18 k-points): 19 s (bands at 16 k-points) and 31 s (bands at 55 k-points) on 16 vCPUs (AMD EPYC).", "r²SCAN+SOC single point with band energies (52 atoms, 12 k-points, bands at 13 k-points): 52 s on 16 vCPUs (AMD EPYC).", "Together these used 45 vCPU-minutes."]}}